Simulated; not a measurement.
{"formula": "Mg2CoZn3", "space_group": "R-3m", "property": "magnetic moments under pressure", "method": {"name": "r²SCAN, from cells of slightly less and more volume with the shape and atoms relaxed, at 0 K", "program": "dft", "known_error": "In our tests of r²SCAN on three strongly magnetic metals, the net moment's fall with pressure was within 12% of the measured one in two of them, but three times too small in YFe₂, and in 29 crystals whose d ln m/d ln V was 1 or more, another meta-GGA found no magnetic order in half, and typically differed by a factor of two in the rest."}, "notes": ["The remaining notes are on the crystal's structure and ground state.", "r²SCAN can give a metal moments that are too large, or that the real one lacks, and can choose the wrong order."], "caution": "The crystal's structure or ground state is in some doubt; see the notes after the results.", "structure": {"cell": {"a": 5.06, "c": 12.283}, "sites": [["Mg", "6c", 0, 0, 0.3708], ["Co", "3a", 0, 0, 0], ["Zn", "9d", 0.5, 0, 0.5]], "relaxed_in": "r²SCAN", "starting_structure": "a calculated one from the Alexandria database"}, "values": {"log_moment_slope_with_log_volume": 2.09, "hydrostatic_bulk_modulus_GPa": 76.7}, "ground_state": {"method": "r²SCAN", "program": "dft", "energy_above_hull_meV_per_atom": 0, "magnetic_order": "antiferromagnetic"}, "notes_on_the_results": {"notes": ["With 2% less and more volume (steps of 0.02 in ln V), and the shape and atoms relaxed, in the same magnetic order, the pressure changes by +1.57 and −1.50 GPa, which is a bulk modulus of 76.7 GPa. Each 1% of volume changes a by 0.35% and c by 0.30%.", "The integral of the spin density's size, which is 0.31 μB per atom, changes by −4.91% when squeezed and by +3.47% when stretched, so d ln m/d ln V is 2.09.", "The remaining notes are on the crystal's structure and ground state.", "In its magnetic order, a distortion strains the crystal by up to 0.5% and shifts atoms by up to 0.01 Å, which is averaged out in the structure that is given."]}, "run_times": {"this_property": ["r²SCAN relaxation in a fixed cell, 9 runs (12 atoms, 500 k-points, spin-polarised): from 22 s (1 step) to 43 s (3 steps) on 16 vCPUs (AMD EPYC), summing to 4.8 min."]}}